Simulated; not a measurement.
{"series": "Guests making the same hops into vacancies of amorphous Ta₇₅Si₂₅, in which only the guest changes", "guest": "Be", "host": "amorphous Ta₇₅Si₂₅", "what": "One Be atom on a site of Ta, hopping into a vacancy of that site's element beside it. A real glass needn't diffuse by vacancies, which can close up, above all when it's warm.", "method": "Plane-wave PAW DFT in our DFT code, in neutral cells at the host's own lattice, with a Gaussian smearing of 0.1 eV and no vibrational terms. r²SCAN relaxed the atoms to about 0.025 eV/Å, and ran climbing-image elastic bands to 0.06, at the one k-point (¼, ¼, ¼) and without the program's default test that a top has only one unstable direction. Its energies are single points with a search for lower electronic states, on a shifted 2×2×2 mesh, with a smooth cutoff centred on 510 eV, and are extrapolated to no smearing. PBEsol and RPBE have the same structures, scaled to the host's volume in that functional, with no relaxation or search of their own, so a very low barrier can come out negative. They start from r²SCAN's state, or for a foreign guest from V to Ni afresh, with a moment on it.", "search": "The learned potential PET-MAD-S 1.6 tried 24 random vacancies, each with up to three of its nearest like atoms. 19 stayed open at both ends of a hop with a barrier, and each took its easiest such hop. r²SCAN ran 12 of them for the host's own atom, and these are among those that it confirmed. So they aren't a fair sample of all its sites, and probably favour that atom over a guest. A guest starts from that atom's band. The potential also relaxed three bowed paths for it, and r²SCAN ran the lowest that went another way, if that was about as low. Other neighbours' hops, and the vacancy's way back round the guest, weren't tried.", "definitions": "The substitution energy is that of exchanging a host atom for the guest, with both elements as reservoirs. It and the binding count from any lower state to which the host relaxed once its atom was put back (host_settled_by_eV). A vacancy's formation energy is against its own element too. The binding is positive where the guest makes the vacancy cheaper to form. The barrier is the path's top over its start. The activation over the host's own atom is the guest's barrier, less that atom's on the same hop and less the binding. An element's reference is its crystal, relaxed in each functional: hexagonal close-packed Be; body-centred cubic Ta. A rate is (kT/h) exp(−barrier/kT), with that prefactor assumed, for a guest that is already at the start. It ignores the hop back, and so is no rate of diffusion. Neighbours lie within 0.45 Å of the sum of the two covalent radii. Charges and volumes are Bader's, and are null where the program warned of unstable basins at or beside the guest, and for Be, whose charges proved erratic. Moments are Hirshfeld's, and in a host that is otherwise no magnet a small one on the cell alone may be an artefact. atoms_near lists those within 3.6 Å of the guest, by their x, y and z from it in Å. band is at the one k-point, and gives each image's distance of the guest from its start in Å, and its energy in eV. Of the other bands, an unfinished one was usually stopped as too high, so its top is no saddle, and one to no well ends under 0.05 eV below its top. band's_warnings are the program's own codes. estimated_change_at_a_relaxed_volume_eV comes from the pressures and the bulk modulus, and isn't included in any value.", "lab_check": "This sort of host hasn't been checked. In metallic glasses, changes between guests in the main method's mean activation over the host's own atom missed those in measured activation energies of diffusion by 105% of their size.", "known_errors": "Sites differ, and one guest's barriers in one host scatter by a median 60% of their mean. A missed path leaves a barrier too high. Twice as many bowed paths from another seed moved 48 barriers by a mean of 0.000 eV (0.0% of their mean size). Going from the one k-point to the mesh moved 1309 barriers of voids and vacancies by a mean of 0.05 eV (5% of their mean size), and a 3×3×3 mesh then moved 16 voids' barriers by a mean of 0.02 eV (1% of their mean size). VASP's r²SCAN, on the same structures, differed from 23 barriers by a mean of 0.005 eV (0.5% of their mean size). The test of a top's order left 13 voids' barriers unchanged, 12 of them in metallic glasses. Three more, in trial cells of nitrides, gave no comparison, as the repeat found a lower start. No larger cell was tried.", "the_host": {"cells": "3 periodic cells with no surface, chosen from four or five for a low energy and no strong Bragg peak, though so small a cell can be partly ordered or demixed. Learned potentials quenched them from the melt (NEP89, under 1 GPa, at about 4 and 60 K/ps). The learned PET-MAD-S 1.6 annealed each briefly and kept whichever of 770 or more local disturbances, swaps of unlike atoms among them, lowered it, and r²SCAN relaxed it to about zero stress. Such a glass can still settle further, and a deposited film can be more porous, less pure or crystalline.", "atoms_in_a_cell": {"Si": 25, "Ta": 75}, "in_r²SCAN_without_spin": {"density_g_cm3": 13.92, "one_cell's_rough_bulk_modulus_GPa": 210, "states_at_the_Fermi_level_per_eV_and_atom": 0.59, "mean_Bader_charges_e": {"Si": -1.31, "Ta": 0.44}}}, "over_the_hops": {"on_Ta_sites": {"substitution_energy_eV": {"count": 4, "mean": {"r²SCAN": 0.47, "PBEsol": 0.4, "RPBE": 0.43}, "r²SCAN's_range": [-0.26, 1.43], "r²SCAN's_standard_error": 0.38, "methods'_agreement_beyond_0.05_eV": {"on_each_member's_sign": {"agree": 3, "disagree": 0, "too_close_to_tell": 1}, "on_each_pair's_order": {"agree": 6, "disagree": 0}}}, "binding_to_the_vacancy_eV": {"count": 4, "mean": {"r²SCAN": -0.03, "PBEsol": -0.06, "RPBE": -0.03}, "r²SCAN's_range": [-0.52, 0.54], "r²SCAN's_standard_error": 0.22, "methods'_agreement_beyond_0.05_eV": {"on_each_member's_sign": {"agree": 3, "disagree": 0, "too_close_to_tell": 1}, "on_each_pair's_order": {"agree": 6, "disagree": 0}}}, "barrier_eV": {"count": 4, "mean": {"r²SCAN": 0.57, "PBEsol": 0.52, "RPBE": 0.51}, "r²SCAN's_range": [0.29, 1.05], "r²SCAN's_standard_error": 0.17, "methods'_agreement_beyond_0.05_eV": {"on_each_member's_sign": {"agree": 4, "disagree": 0}, "on_each_pair's_order": {"agree": 5, "disagree": 1}}}, "activation_over_the_host's_own_atom_eV": {"count": 4, "mean": {"r²SCAN": 0.12, "PBEsol": 0.18, "RPBE": 0.08}, "r²SCAN's_range": [-0.72, 1.1], "r²SCAN's_standard_error": 0.38, "methods'_agreement_beyond_0.05_eV": {"on_each_member's_sign": {"agree": 2, "disagree": 0, "too_close_to_tell": 2}, "on_each_pair's_order": {"agree": 5, "disagree": 0, "too_close_to_tell": 1}}}}}, "hops": [{"hop": 1, "cell": 1, "between_sites_of": "Ta", "barrier_eV": {"r²SCAN": 1.05, "PBEsol": 0.92, "RPBE": 0.95}, "end_over_start_eV": {"r²SCAN": 0.74, "PBEsol": 0.61, "RPBE": 0.66}, "substitution_energy_eV": {"r²SCAN": 0.01, "PBEsol": 0.0, "RPBE": 0.04}, "binding_to_the_vacancy_eV": {"r²SCAN": -0.13, "PBEsol": -0.19, "RPBE": -0.1}, "activation_over_the_host's_own_atom_eV": {"r²SCAN": 1.1, "PBEsol": 1.08, "RPBE": 0.97}, "barrier_of_the_host's_own_atom_eV": {"r²SCAN": 0.08, "PBEsol": 0.02, "RPBE": 0.08}, "vacancy's_formation_energy_with_no_guest_eV": {"r²SCAN": 2.82, "PBEsol": 2.83, "RPBE": 2.61}, "log10_of_the_hop's_rate_per_s": {"100 °C": {"r²SCAN": -1.3, "PBEsol": 0.5, "RPBE": 0.1, "spread": 1.8}, "400 °C": {"r²SCAN": 5.3, "PBEsol": 6.3, "RPBE": 6.0, "spread": 1.0}}, "in_r²SCAN": {"with_no_vacancy": {"distance_from_the_site_Å": 0.1, "neighbours": {"Si": {"count": 2, "shortest_Å": 2.5, "mean_Å": 2.5}, "Ta": {"count": 8, "shortest_Å": 2.59, "mean_Å": 2.78}}, "charge_e": null, "moment_μB": 0.0}, "at_the_start": {"neighbours": {"Si": {"count": 2, "shortest_Å": 2.42, "mean_Å": 2.42}, "Ta": {"count": 7, "shortest_Å": 2.58, "mean_Å": 2.8}}, "charge_e": null, "moment_μB": 0.0, "atoms_near": "Si -0.52 -1.78 -1.56; Si -1.56 1.85 0.19; Ta -1.77 -0.04 1.88; Ta 1.42 0.06 -2.27; Ta 0.73 2.42 -1.07; Ta 2.64 0.88 0.56; Ta 0.41 1.78 2.20; Ta -1.10 -2.53 0.90; Ta -1.58 0.51 -2.51; Ta 0.84 -1.59 2.81; Ta -3.27 -0.53 -0.52"}, "at_the_top": {"neighbours": {"Si": {"count": 1, "shortest_Å": 2.37, "mean_Å": 2.37}, "Ta": {"count": 4, "shortest_Å": 2.64, "mean_Å": 2.72}}, "charge_e": null, "moment_μB": 0.0, "atoms_near": "Si -1.71 -0.31 -1.62; Si 2.33 0.12 -1.22; Ta 1.36 2.23 0.37; Ta -0.27 -0.24 2.63; Ta -2.29 -1.26 0.76; Ta 0.23 1.45 -2.45; Ta 2.85 0.09 1.36; Si 1.61 -1.94 2.07; Ta -2.61 1.31 1.61; Ta -0.45 -3.15 1.39"}, "moving_most_across_the_top": "the guest", "at_the_end": {"neighbours": {"Si": {"count": 2, "shortest_Å": 2.41, "mean_Å": 2.41}, "Ta": {"count": 6, "shortest_Å": 2.61, "mean_Å": 2.76}}, "charge_e": null, "moment_μB": 0.0}, "jump_Å": 2.79, "neighbours_left_behind": 7, "other_atoms_that_moved_over_1_Å": [], "band": [[0.0, 0.0], [0.4, 0.17], [0.9, 0.55], [1.5, 0.9], [1.8], [2.4, 0.84], [2.8, 0.71]], "moved_with_spin": false, "rise_in_the_cell's_pressure_from_start_to_top_GPa": -0.16, "estimated_change_at_a_relaxed_volume_eV": {"barrier": -0.01}}}, {"hop": 2, "cell": 1, "between_sites_of": "Ta", "barrier_eV": {"r²SCAN": 0.42, "PBEsol": 0.49, "RPBE": 0.38}, "end_over_start_eV": {"r²SCAN": -0.18, "PBEsol": -0.19, "RPBE": -0.19}, "substitution_energy_eV": {"r²SCAN": 1.43, "PBEsol": 1.24, "RPBE": 1.29}, "binding_to_the_vacancy_eV": {"r²SCAN": 0.54, "PBEsol": 0.5, "RPBE": 0.45}, "activation_over_the_host's_own_atom_eV": {"r²SCAN": -0.72, "PBEsol": -0.52, "RPBE": -0.62}, "barrier_of_the_host's_own_atom_eV": {"r²SCAN": 0.61, "PBEsol": 0.51, "RPBE": 0.55}, "vacancy's_formation_energy_with_no_guest_eV": {"r²SCAN": 3.33, "PBEsol": 3.31, "RPBE": 3.03}, "log10_of_the_hop's_rate_per_s": {"100 °C": {"r²SCAN": 7.2, "PBEsol": 6.2, "RPBE": 7.7, "spread": 1.5}, "400 °C": {"r²SCAN": 10.0, "PBEsol": 9.5, "RPBE": 10.3, "spread": 0.8}}, "in_r²SCAN": {"with_no_vacancy": {"distance_from_the_site_Å": 0.6, "neighbours": {"Si": {"count": 2, "shortest_Å": 2.24, "mean_Å": 2.32}, "Ta": {"count": 7, "shortest_Å": 2.58, "mean_Å": 2.87}}, "charge_e": null, "moment_μB": 0.0}, "at_the_start": {"neighbours": {"Si": {"count": 2, "shortest_Å": 2.19, "mean_Å": 2.24}, "Ta": {"count": 6, "shortest_Å": 2.58, "mean_Å": 2.79}}, "charge_e": null, "moment_μB": 0.0, "atoms_near": "Si -1.73 0.88 1.00; Si -1.00 -1.07 -1.78; Ta 1.14 -2.27 -0.46; Si 2.10 -0.40 1.52; Ta 2.27 0.96 -1.06; Ta 0.02 2.60 -0.70; Ta 0.19 1.63 2.39; Ta -2.43 -1.57 0.29; Ta -2.40 1.08 -1.41; Ta -1.18 -1.10 2.77; Si 2.27 2.64 0.87"}, "at_the_top": {"neighbours": {"Si": {"count": 1, "shortest_Å": 2.17, "mean_Å": 2.17}, "Ta": {"count": 4, "shortest_Å": 2.44, "mean_Å": 2.61}}, "charge_e": null, "moment_μB": 0.0, "atoms_near": "Si -1.41 -1.54 -0.60; Ta -0.16 2.39 0.46; Ta 2.31 0.84 0.43; Ta -2.58 0.76 -0.25; Si -0.97 1.59 -2.00; Si -1.70 0.53 2.08; Ta 0.92 -2.55 0.68; Si 1.94 -0.65 2.75; Ta -0.19 -2.71 -2.33"}, "moving_most_across_the_top": "the guest", "at_the_end": {"neighbours": {"Si": {"count": 2, "shortest_Å": 2.35, "mean_Å": 2.35}, "Ta": {"count": 5, "shortest_Å": 2.63, "mean_Å": 2.78}}, "charge_e": null, "moment_μB": 0.0}, "jump_Å": 2.49, "neighbours_left_behind": 5, "other_atoms_that_moved_over_1_Å": [], "band": [[0.0, 0.0], [0.2, 0.06], [0.5, 0.22], [0.8, 0.43], [1.2], [1.7, 0.42], [2.1, 0.06], [2.5, -0.1]], "moved_with_spin": false, "rise_in_the_cell's_pressure_from_start_to_top_GPa": 0.49, "estimated_change_at_a_relaxed_volume_eV": {"barrier": 0.05}}}, {"hop": 3, "cell": 2, "between_sites_of": "Ta", "barrier_eV": {"r²SCAN": 0.52, "PBEsol": 0.42, "RPBE": 0.44}, "end_over_start_eV": {"r²SCAN": -0.35, "PBEsol": -0.49, "RPBE": -0.41}, "substitution_energy_eV": {"r²SCAN": -0.26, "PBEsol": -0.24, "RPBE": -0.23}, "binding_to_the_vacancy_eV": {"r²SCAN": -0.02, "PBEsol": -0.02, "RPBE": 0.01}, "activation_over_the_host's_own_atom_eV": {"r²SCAN": 0.13, "PBEsol": 0.11, "RPBE": 0.02}, "barrier_of_the_host's_own_atom_eV": {"r²SCAN": 0.41, "PBEsol": 0.32, "RPBE": 0.41}, "vacancy's_formation_energy_with_no_guest_eV": {"r²SCAN": 3.22, "PBEsol": 3.25, "RPBE": 3.02}, "log10_of_the_hop's_rate_per_s": {"100 °C": {"r²SCAN": 5.9, "PBEsol": 7.3, "RPBE": 7.0, "spread": 1.4}, "400 °C": {"r²SCAN": 9.3, "PBEsol": 10.0, "RPBE": 9.9, "spread": 0.7}}, "in_r²SCAN": {"with_no_vacancy": {"distance_from_the_site_Å": 0.5, "neighbours": {"Si": {"count": 1, "shortest_Å": 2.21, "mean_Å": 2.21}, "Ta": {"count": 9, "shortest_Å": 2.55, "mean_Å": 2.75}}, "charge_e": null, "moment_μB": 0.0}, "at_the_start": {"neighbours": {"Si": {"count": 1, "shortest_Å": 2.19, "mean_Å": 2.19}, "Ta": {"count": 8, "shortest_Å": 2.57, "mean_Å": 2.75}}, "charge_e": null, "moment_μB": 0.0, "atoms_near": "Si -0.73 -0.67 -1.95; Ta 1.57 0.78 1.89; Ta -1.19 -0.35 2.31; Ta -1.14 2.02 -1.43; Ta 1.92 -1.92 0.37; Ta -2.71 -0.38 -0.29; Ta -1.11 -2.53 0.17; Ta 1.71 -0.03 -2.21; Ta 1.82 2.41 -0.23; Ta 0.78 -2.80 -2.00"}, "at_the_top": {"neighbours": {"Ta": {"count": 5, "shortest_Å": 2.47, "mean_Å": 2.61}}, "charge_e": null, "moment_μB": 0.0, "atoms_near": "Ta 2.03 -0.40 1.36; Ta -0.63 1.24 -2.06; Ta -0.62 -1.36 2.09; Ta -2.16 -1.23 -0.76; Si -0.06 -1.46 -2.19; Ta 2.43 1.52 -0.64; Si -2.82 -0.06 1.49; Si 0.68 0.48 3.28; Ta -0.45 -3.35 -0.22"}, "moving_most_across_the_top": "the guest", "at_the_end": {"neighbours": {"Si": {"count": 1, "shortest_Å": 2.44, "mean_Å": 2.44}, "Ta": {"count": 7, "shortest_Å": 2.58, "mean_Å": 2.82}}, "charge_e": null, "moment_μB": 0.0}, "jump_Å": 2.83, "neighbours_left_behind": 6, "other_atoms_that_moved_over_1_Å": [], "band": [[0.0, 0.0], [0.3, 0.13], [0.8, 0.46], [1.2, 0.52], [1.9, 0.26], [2.5, -0.17], [2.8, -0.33]], "moved_with_spin": false, "rise_in_the_cell's_pressure_from_start_to_top_GPa": 0.09, "estimated_change_at_a_relaxed_volume_eV": {"barrier": 0.01}}}, {"hop": 4, "cell": 3, "between_sites_of": "Ta", "barrier_eV": {"r²SCAN": 0.29, "PBEsol": 0.27, "RPBE": 0.26}, "end_over_start_eV": {"r²SCAN": -0.13, "PBEsol": -0.1, "RPBE": -0.09}, "substitution_energy_eV": {"r²SCAN": 0.71, "PBEsol": 0.61, "RPBE": 0.64}, "binding_to_the_vacancy_eV": {"r²SCAN": -0.52, "PBEsol": -0.53, "RPBE": -0.5}, "activation_over_the_host's_own_atom_eV": {"r²SCAN": -0.01, "PBEsol": 0.03, "RPBE": -0.03}, "barrier_of_the_host's_own_atom_eV": {"r²SCAN": 0.83, "PBEsol": 0.76, "RPBE": 0.78}, "vacancy's_formation_energy_with_no_guest_eV": {"r²SCAN": 1.88, "PBEsol": 1.84, "RPBE": 1.73}, "log10_of_the_hop's_rate_per_s": {"100 °C": {"r²SCAN": 8.9, "PBEsol": 9.3, "RPBE": 9.4, "spread": 0.5}, "400 °C": {"r²SCAN": 10.9, "PBEsol": 11.2, "RPBE": 11.2, "spread": 0.3}}, "in_r²SCAN": {"with_no_vacancy": {"distance_from_the_site_Å": 0.6, "neighbours": {"Si": {"count": 3, "shortest_Å": 2.37, "mean_Å": 2.44}, "Ta": {"count": 7, "shortest_Å": 2.59, "mean_Å": 2.78}}, "charge_e": null, "moment_μB": 0.0}, "at_the_start": {"neighbours": {"Si": {"count": 2, "shortest_Å": 2.31, "mean_Å": 2.38}, "Ta": {"count": 5, "shortest_Å": 2.67, "mean_Å": 2.72}}, "charge_e": null, "moment_μB": 0.0, "atoms_near": "Si 0.01 -1.09 -2.04; Si -0.21 2.13 -1.17; Si 0.23 -0.92 2.34; Ta -1.43 1.91 1.19; Ta 1.43 2.11 0.82; Ta -2.39 0.07 -1.24; Ta -2.21 -0.92 1.31; Ta 2.06 0.77 -1.79; Si 3.10 -0.02 0.42; Ta 2.32 -2.01 -1.07"}, "at_the_top": {"neighbours": {"Si": {"count": 2, "shortest_Å": 2.27, "mean_Å": 2.28}, "Ta": {"count": 4, "shortest_Å": 2.65, "mean_Å": 2.86}}, "charge_e": null, "moment_μB": 0.0, "atoms_near": "Si -0.23 -0.07 -2.26; Si -0.07 0.14 2.28; Ta 2.09 -0.97 -1.29; Ta -2.50 0.09 1.16; Ta 2.00 -1.37 1.71; Si 2.80 1.00 0.24; Ta -2.55 1.08 -1.36; Ta 0.34 -3.16 -0.18; Ta 1.79 1.82 -1.97; Ta 1.14 3.13 0.65; Si -0.47 3.16 -1.34; Ta -1.70 2.93 1.04"}, "moving_most_across_the_top": "the guest", "at_the_end": {"neighbours": {"Si": {"count": 1, "shortest_Å": 2.39, "mean_Å": 2.39}, "Ta": {"count": 6, "shortest_Å": 2.53, "mean_Å": 2.76}}, "charge_e": null, "moment_μB": 0.0}, "jump_Å": 2.1, "neighbours_left_behind": 6, "other_atoms_that_moved_over_1_Å": [], "band": [[0.0, 0.0], [0.3, 0.07], [0.8, 0.27], [1.1, 0.32], [1.4, 0.26], [1.8, 0.08], [2.0, -0.04], [2.1, -0.12]], "moved_with_spin": false, "rise_in_the_cell's_pressure_from_start_to_top_GPa": 0.0, "estimated_change_at_a_relaxed_volume_eV": {"barrier": 0.0}}}], "run_times": ["r²SCAN relaxations and elastic bands in our DFT code, for a hop into a vacancy, 3 runs (99 atoms): 36 to 43 s each on one H200.", "searches for lower electronic states, and single points in r²SCAN, PBEsol and RPBE, in our DFT code, 6 runs (99 to 100 atoms): 44 to 132 s each on one H200.", "a search for paths on the learned potential PET-MAD-S 1.6, 4 runs (99 atoms): 306 to 495 s each on 4 vCPUs (Intel Xeon).", "r²SCAN relaxations and elastic bands in our DFT code, for a hop into a vacancy, 5 runs (99 atoms): 32 to 42 s each on one H100.", "searches for lower electronic states, and single points in r²SCAN, PBEsol and RPBE, in our DFT code, 9 runs (99 to 100 atoms): 48 to 142 s each on one H100.", "r²SCAN relaxations in our DFT code, of a guest on the host's site, 4 runs (100 atoms): 278 to 495 s each on 8 vCPUs (AMD EPYC 9755).", "r²SCAN relaxation of an element's crystal in our DFT code, 2 runs (1 to 2 atoms): 7 to 11 s each on 8 vCPUs (AMD EPYC).", "PBEsol relaxation of an element's crystal in our DFT code, 2 runs (1 to 2 atoms): 6 to 8 s each on 8 vCPUs (AMD EPYC).", "RPBE relaxation of an element's crystal in our DFT code, 2 runs (1 to 2 atoms): 6 to 9 s each on 8 vCPUs (AMD EPYC)."]}